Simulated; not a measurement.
{"formula": "BaMo2O4(PO4)2", "space_group": "P2_1/c", "property": "effective masses", "method": {"name": "r²SCAN without spin–orbit coupling or phonons, as the bare bands' conductivity masses, averaged over each edge's carriers at 300 K", "program": "The DFT code and BoltzTraP2 26.3.1"}, "notes": ["A carrier's mass is the harmonic mean over directions.", "The distance to the next band is the least at one k-point, among the states within 0.1 eV of the edge.", "Values are capped at 50 mₑ. A heavier mass is only rough, and the interpolation's noise can make it far too light.", "Coordinates of k are in the reciprocal axes of the conventional cell.", "The remaining notes are on the crystal's structure and ground state.", "In a wide-gap oxide of Ti, V, Nb, Ta, Mo or W, the gap in r²SCAN is typically 0 to 15% below the measured edge of absorption, by our tests."], "caution": "Some of these results are doubtful; see the notes after them.", "values": {"electron_mass_mₑ": 6.8, "electron_masses_by_direction_mₑ": {"at 31° from a": 3.1, "at 31° from the normal to the ab plane": 13, "along b": 28}, "electron_density_of_states_mass_mₑ": 14, "effective_density_of_conduction_states_at_300_K_per_cm3": 1.2e+21, "conduction_bottom_at": "near k = (0.37, 0.29, −0.28)", "distance_to_the_next_conduction_band_eV": 0.0, "hole_mass_mₑ": 9.6, "hole_masses_by_direction_mₑ": {"along a": 5.2, "along b": 10, "normal to the ab plane": "over 50"}, "hole_density_of_states_mass_mₑ": 14, "effective_density_of_valence_states_at_300_K_per_cm3": 1.3e+21, "valence_top_at": "zone-boundary point k = (0, 0.5, 0)", "distance_to_the_next_valence_band_eV": 0.0}, "structure": {"cell": {"a": 6.396, "b": 7.174, "c": 10.045, "beta": 95.04}, "sites": [["Ba", "2a", 0, 0, 0], ["Mo", "4e", 0.273, 0.0324, 0.6745], ["P", "4e", 0.2356, 0.0554, 0.344], ["O", "4e", 0.0437, 0.5745, 0.8156], ["O", "4e", 0.2197, 0.1644, 0.4731], ["O", "4e", 0.231, 0.6808, 0.1016], ["O", "4e", 0.2499, 0.1784, 0.2203], ["O", "4e", 0.3155, 0.5226, 0.3394], ["O", "4e", 0.4335, 0.5709, 0.857]], "relaxed_in": "r²SCAN", "starting_structure": "a measured one from the Crystallography Open Database"}, "ground_state": {"method": "r²SCAN", "program": "dft", "energy_above_hull_meV_per_atom": 0, "magnetic_order": "none"}, "notes_on_the_results": {"notes": ["Holes, whose edge lies at the zone-boundary point k = (0, 0.5, 0): 5.15 mₑ along a, 10.1 along b and 53 normal to the ab plane, with a harmonic mean of 9.62. Their density-of-states mass, with all bands and valleys, is 13.7 mₑ. Two bands meet at the edge."], "on_the_method": {"known_error": "We have no test on bands as narrow as its electrons' and holes', whose masses depend strongly on the functional, and whose real carriers often hop as small polarons."}}, "run_times": {"this_property": ["r²SCAN single point with band energies, 6 runs (34 atoms, 24 k-points): from 9 s (bands at 12 k-points) to 47 s (bands at 320 k-points) on 16 vCPUs (AMD EPYC), summing to 3.0 min.", "r²SCAN single point with band energies (34 atoms, 24 k-points, bands at 2 k-points): 21 s on 4 vCPUs (AMD EPYC).", "BoltzTraP2, band interpolation and Boltzmann transport (34 atoms, 16 bands, 549 irreducible k-points): 23 s on 4 vCPUs (AMD EPYC).", "Together these used 51 vCPU-minutes."]}}